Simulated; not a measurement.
{"formula": "SrBiO2(NO3)", "space_group": "Cm", "property": "orbital make-up of the electronic states", "method": {"name": "r²SCAN, with Löwdin's projections of the states", "program": "our DFT code", "known_error": "In our tests on 61 crystals, our DFT code and VASP agreed within 0.05 eV on a centre and 1 point on a share nine times in ten, but another choice of orbitals often changes a share by 10 to 60% of itself, and typically moves a centre by 0.1 eV, or by 0.3 for an early metal's d and 0.7 for a metal's p."}, "notes": ["Our DFT code projects the states on free atoms' orbitals, made orthogonal by Löwdin's method, and our own script averages over energy, so counts and shares are approximate.", "A shell's centre is the mean energy of the middle 80% of its filled states, over all its element's atoms, and its marks are the means around their 10% and 90% points. Its count includes its share of the bonds, so a formally empty shell has one too.", "What a shell has below the lowest energy that is counted, as in the 2s bands of N, O and F, is left out, so its count can be short.", "Energies are from the valence-band top, and states are counted down to −12 eV, or −17 for Bi 6s. A shell may have gaps between its marks, so its centre is a mean and needn't be a level. Weight in a distant band can pull a mark far out, and the centre too.", "The shares of the highest filled and the lowest empty state are means over any states that are degenerate with them. Those within 0.3 eV can differ, since a flatter band nearby can outweigh that state.", "The rest of the states lies in shells that aren't named, such as most elements' outer s, or in no orbital, as between the atoms. Most metals' empty p shells aren't projected on, so their neighbours' counts and shares take in part of that weight.", "The empty d shell of Sr is projected on for the shares, and not for the counts.", "The d shell of Sr is wide enough to take in part of the neighbours' states, so its weight in the filled states can be too high.", "These states are calculated without spin–orbit coupling, which would split Bi 6p."], "caution": "The crystal's structure or ground state is in some doubt; see the notes after the results.", "structure": {"cell": {"a": 5.688, "b": 14.468, "c": 5.83, "beta": 90.49}, "sites": [["Sr", "4b", 0, 0.1569, 0], ["Bi", "4b", -0.0013, 0.3187, 0.4971], ["N", "2a", 0.479, 0, 0.0293], ["N", "2a", 0.9817, 0, 0.5257], ["O", "2a", 0.0501, 0, 0.7326], ["O", "2a", 0.2827, 0, 0.1253], ["O", "4b", 0.0749, 0.4246, 0.9819], ["O", "4b", 0.2475, 0.2484, 0.7278], ["O", "4b", 0.2476, 0.2493, 0.2672], ["O", "4b", 0.4475, 0.4249, 0.4265]], "relaxed_in": "r²SCAN", "starting_structure": "a calculated one from the Alexandria database"}, "values": {"filled_shells": {"Bi 6s": {"electrons_per_atom": 1.6, "centre_eV": -8.19, "lower_mark_eV": -9.9, "upper_mark_eV": -1.6}, "Bi 6p": {"electrons_per_atom": 1.5, "centre_eV": -2.88, "lower_mark_eV": -4.7, "upper_mark_eV": -0.8}, "N 2p": {"electrons_per_atom": 1.8, "centre_eV": -9.16, "lower_mark_eV": -9.6, "upper_mark_eV": -8.6}, "O 2p": {"electrons_per_atom": 4.7, "centre_eV": -3.29, "lower_mark_eV": -9.1, "upper_mark_eV": -1.0}}, "shares_within_0.3_eV_of_the_valence_band_top_percent": {"O 2p": 69, "Bi 6p": 13, "Bi 6s": 13, "Sr 4d": 1, "the rest": 3}, "shares_within_0.3_eV_of_the_conduction_band_bottom_percent": {"O 2p": 53, "N 2p": 37, "Bi 6p": 3, "Sr 4d": 3, "Bi 6s": 1, "the rest": 3}, "shares_of_the_highest_filled_state_percent": {"O 2p": 72, "Bi 6s": 14, "Bi 6p": 11, "the rest": 3}, "shares_of_the_lowest_empty_state_percent": {"O 2p": 46, "N 2p": 35, "Bi 6p": 13, "Sr 4d": 2, "the rest": 5}}, "ground_state": {"method": "r²SCAN", "program": "our DFT code", "energy_above_hull_meV_per_atom": 0, "magnetic_order": "none"}, "notes_on_the_results": {"notes": ["The remaining notes are on the crystal's structure and ground state.", "Learned potentials relaxed some other structures of this formula and put them higher, and DFT didn't calculate them, so one may still be lower.", "Without spin–orbit coupling, a wide gap in r²SCAN of an oxide of Bi is typically within about 10% of the measured edge of absorption."]}, "run_times": {"this_property": ["Our DFT code, r²SCAN single point with density of states, 2 runs (16 atoms, 5×5×5 k-mesh, 1,210-point k-mesh for the density of states): 59 to 68 s each on 16 vCPUs (AMD EPYC).", "Of these, the runs added for the analysis of the shells (methods run: r²SCAN) used 18 vCPU-minutes.", "Of these, the runs added for the analysis of the band edges (methods run: r²SCAN) used 16 vCPU-minutes.", "A calculation may also rest on runs that weren't added for it."]}}